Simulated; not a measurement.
{"formula": "IrI2F2", "space_group": "Cmmm", "property": "relaxed structure and formation energy", "method": {"name": "r²SCAN+rVV10", "program": "dft", "known_error": "On crystals of molecules or chains in our tests, it missed measured formation enthalpies by 0.07 eV per atom and volumes by 3% on average; but in 131 F-rich crystals, r²SCAN+rVV10, mostly without a U, made every volume smaller than the measured one, by 6% on average. Its competing phases and elements may have used any of our builds. Put on one zero, their energies agreed within 0.13 meV per atom in nine of ten, but about one magnetic run in fifty ended in another state."}, "notes": ["A learned potential took the relaxation's first steps, and DFT finished it. No distortion of lower symmetry was looked for, except any that an order of spins or orbitals brings, so the crystal may be unstable against one.", "The values with spin–orbit coupling rest on a further run, with no atom moved. All the others leave it out.", "The hull is built from a list of measured and predicted phases of these elements, in the same method. Most of those were relaxed by a learned potential and then loosely by DFT, which in a few left the potential's cell as it was.", "In our tests the cohesive energies of 22 transition metals missed by 0.4 eV per atom on average, and a compound carries its elements' errors in proportion.", "The states at the Fermi level are averaged over about 0.1 eV.", "The formation energy is relative to fcc Ir, solid I₂ and F₂ molecules.", "Our list of phases has no other structure of this formula, so none was compared."], "caution": "Some of these results are doubtful; see the notes after them.", "structure": {"cell": {"a": 6.99, "b": 7.389, "c": 3.874}, "sites": [["Ir", "2a", 0, 0, 0], ["I", "4j", 0, 0.2406, 0.5], ["F", "4g", 0.2841, 0, 0]], "relaxed_in": "r²SCAN+rVV10", "before_relaxation": {"source": "a calculated one, made by putting other elements into a structure from the Materials Project or the Crystallography Open Database and relaxing it with the learned potential PET-OMat", "space_group": "Cmmm", "cell": {"a": 7.203, "b": 7.645, "c": 3.896}, "sites": [["Ir", "2a", 0, 0, 0], ["I", "4j", 0, 0.2332, 0.5], ["F", "4g", 0.2787, 0, 0]]}}, "values": {"formation_energy_eV_per_atom": -0.961, "energy_above_hull_meV_per_atom": 0, "cohesive_energy_eV_per_atom": 3.42, "band_gap_eV": 0.0, "states_at_fermi_level_per_eV_per_atom": 0.26, "unenhanced_sommerfeld_coefficient_mJ_per_K2_per_mol_of_atoms": 0.62, "density_g_per_cm3": 8.04, "volume_Å3_per_atom": 20.01, "magnetic_order": "none", "formation_energy_with_spin_orbit_eV_per_atom": -0.963, "band_gap_with_spin_orbit_eV": 0.0, "states_at_fermi_level_with_spin_orbit_per_eV_per_atom": 0.29, "dimensions_of_bonding": 1, "is_polar": false, "nearest_neighbours_Å": {"Ir–F": 1.99, "Ir–I": 2.63}, "neighbours": {"Ir": "2 F at 1.99 Å (180° apart) and 4 I at 2.63 Å [IrF₂I₄ octahedron, angles 85 to 95°]", "I": "2 Ir at 2.63 Å (95° apart)", "F": "1 Ir at 1.99 Å"}, "shortest_distances_of_other_pairs_Å": {"Ir–Ir": 3.87}, "lowest_mixture_of_other_formulas": [{"formula": "IrI3", "space_group": "C2/m", "share_of_atoms": 0.489, "formation_energy_eV_per_atom": -0.197, "structure_is_from": "the Materials Project"}, {"formula": "IrF3", "space_group": "R-3c", "share_of_atoms": 0.311, "formation_energy_eV_per_atom": -1.545, "structure_is_from": "the Materials Project"}, {"formula": "IF5", "space_group": "C2/c", "share_of_atoms": 0.2, "formation_energy_eV_per_atom": -1.729, "structure_is_from": "the Materials Project"}], "energy_above_that_mixture_meV_per_atom": -38}, "notes_on_the_results": {"notes": ["Through its 4 I and 2 F, Ir shares edges with 2 Ir.", "The strongest bonds, judged by their lengths, form chains, and the shortest contact between those is F–F at 3.02 Å.", "The relaxed crystal is itself among the listed phases, one from OQMD.", "No lower state came from starting with parallel or opposed spins.", "In our runs, under 1% of the halogen-rich crystals that began from a measured structure were metals without moments. So the real crystal may distort, split its valences or take moments, and have a gap, though HSE06 seldom opened one in such a metal's own structure."]}, "run_times": {"relaxation_and_ground_state": ["r²SCAN+rVV10 single point, 12 runs: from 8 s (5 atoms, 180 k-points, spin-polarised, light settings) to 15 s (10 atoms, 90 k-points, spin-polarised, light settings) on 4 vCPUs (Intel Xeon), summing to 2.3 min.", "r²SCAN+rVV10 single point (10 atoms, 112 k-points, spin-polarised, light settings): 7 s on 16 vCPUs (Intel Xeon).", "r²SCAN+rVV10 relaxation, 2 runs (5 atoms): 9 s (350 k-points, 8 steps) and 13 s (900 k-points, 6 steps) on 16 vCPUs (Intel Xeon).", "r²SCAN+rVV10 single point with band energies (5 atoms, 448 k-points, bands at 358 k-points): 6 s on 16 vCPUs (Intel Xeon).", "r²SCAN+rVV10 single point with density of states (5 atoms, 216 k-points, 1,728-point k-mesh for the density of states): 11 s on 4 vCPUs (Intel Xeon).", "r²SCAN+rVV10+SOC single point with density of states (5 atoms, 216 k-points, 1,728-point k-mesh for the density of states): 16 s on 16 vCPUs (Intel Xeon).", "Together these used 23 vCPU-minutes."]}}